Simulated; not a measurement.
{"formula": "FeZr6N4", "space_group": "Cmcm", "property": "band gap", "method": {"name": "HSE06, without phonons or spin–orbit coupling", "program": "dft", "known_error": "In our tests HSE06 left no gap in two magnets that are measured to have one of about 1 eV or more."}, "notes": ["The calculation keeps the crystal's symmetry, so it could miss a gap that needs orbitals or charges to order, or atoms to pair.", "The remaining notes are on the crystal's structure and ground state.", "r²SCAN can give a metal moments that are too large, or that the real one lacks, and can choose the wrong order."], "caution": "Some of these results are doubtful; see the notes after them.", "structure": {"cell": {"a": 3.275, "b": 10.957, "c": 17.116}, "sites": [["Fe", "4c", 0, 0.163, 0.25], ["Zr", "4a", 0, 0, 0], ["Zr", "4c", 0, 0.8407, 0.25], ["Zr", "8f", 0, 0.2741, 0.0819], ["Zr", "8f", 0, 0.4572, 0.6553], ["N", "8f", 0, 0.094, 0.6197], ["N", "8f", 0, 0.362, 0.5385]], "relaxed_in": "r²SCAN", "starting_structure": "a guess, made by putting other elements into a known structure and scaling its cell"}, "values": {"band_gap_eV": 0.0}, "ground_state": {"method": "r²SCAN", "program": "dft", "energy_above_hull_meV_per_atom": 26, "band_gap_eV": 0.0, "magnetic_order": "antiferromagnetic"}, "notes_on_the_results": {"notes": ["The moments change markedly in HSE06: one on Fe is 2.50 μB, against 1.70 μB in r²SCAN.", "In a metal a hybrid usually overstates the moments of d electrons, so the larger moment needn't be the right one."]}, "run_times": {"this_property": ["HSE06 single point with band energies, 2 runs (44 atoms, 14 k-points, bands at 15 k-points, spin-polarised): 1.9 to 8.4 min each on 32 vCPUs.", "PBEsol+U single point, 4 runs (44 atoms, 6 k-points, spin-polarised): 18 to 51 s each on 4 vCPUs (Intel Xeon), summing to 2.6 min.", "PBEsol+U search for the lowest filling of the orbitals (44 atoms, 6 k-points, spin-polarised, light settings): 60 s on 16 vCPUs (AMD EPYC).", "Together these used 6.0 vCPU-hours."]}}